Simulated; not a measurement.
{"formula": "V4MnRu3", "space_group": "P4/mmm", "property": "relaxed structure and formation energy", "method": {"name": "r²SCAN", "program": "dft", "known_error": "On magnetic metals in our tests, it missed measured formation enthalpies by 0.08 eV per atom and volumes by 2% on average. Its competing phases and elements may have used any of our builds. Put on one zero, their energies agreed within 0.13 meV per atom in nine of ten, but about one magnetic run in fifty ended in another state."}, "notes": ["A learned potential took the relaxation's first steps, and DFT finished it. No distortion of lower symmetry was looked for, except any that an order of spins or orbitals brings, so the crystal may be unstable against one.", "The hull is built from a list of measured and predicted phases of these elements, in the same method. Most of those were relaxed by a learned potential and then loosely by DFT, which in a few left the potential's cell as it was.", "In our tests the cohesive energies of 22 transition metals missed by 0.4 eV per atom on average, and a compound carries its elements' errors in proportion.", "The states at the Fermi level are averaged over about 0.1 eV.", "A label such as V1 counts that element's sites, in the structure's order.", "The formation energy is relative to bcc V, antiferromagnetic δ-Mn (lower in r²SCAN than its usual form) and hcp Ru.", "Our list of phases has no other structure of this formula, so none was compared.", "r²SCAN can give a metal moments that are too large, or that the real one lacks, and can choose the wrong order."], "values": {"formation_energy_eV_per_atom": -0.287, "energy_above_hull_meV_per_atom": 53, "cohesive_energy_eV_per_atom": 5.39, "band_gap_eV": 0.0, "states_at_fermi_level_per_eV_per_atom": 0.88, "unenhanced_sommerfeld_coefficient_mJ_per_K2_per_mol_of_atoms": 2.06, "density_g_per_cm3": 8.75, "volume_Å3_per_atom": 13.34, "magnetic_order": "ferrimagnetic", "kind_of_order_is_decided_in_this_method": true, "net_moment_μB_per_formula_unit": 1.84, "dimensions_of_bonding": 3, "is_polar": false, "nearest_neighbours_Å": {"V–Mn": 2.56, "V–Ru": 2.58}, "neighbours": {"V1": "4 Mn at 2.56 Å, 4 Ru at 2.61 Å and 6 V (1 at 2.89, 4 at 2.99 and 1 at 3.03 Å)", "V2": "8 Ru (4 at 2.58 and 4 at 2.59 Å) and 6 V (4 at 2.99, 1 at 3.01 and 1 at 3.03 Å)", "Mn": "8 V at 2.56 Å, 2 Ru at 2.98 Å and 4 Mn at 2.99 Å", "Ru1": "8 V at 2.59 Å and 6 Ru at 2.99 Å", "Ru2": "8 V (4 at 2.58 and 4 at 2.61 Å), 1 Mn at 2.98 Å and 5 Ru at 2.99 Å"}, "lowest_mixture_of_other_formulas": [{"formula": "V2Ru", "space_group": "I4/mmm", "share_of_atoms": 0.45, "formation_energy_eV_per_atom": -0.374, "structure_is_from": "OQMD"}, {"formula": "V2MnRu3", "space_group": "P4/mmm", "share_of_atoms": 0.45, "formation_energy_eV_per_atom": -0.332, "structure_is_from": "OQMD"}, {"formula": "VMn", "space_group": "Pm-3m", "share_of_atoms": 0.1, "formation_energy_eV_per_atom": -0.224, "structure_is_from": "the Materials Project"}], "energy_above_that_mixture_meV_per_atom": 53}, "structure": {"cell": {"a": 2.988, "c": 11.95}, "sites": [["V", "2g", 0, 0, 0.1208], ["V", "2g", 0, 0, 0.3742], ["Mn", "1c", 0.5, 0.5, 0], ["Ru", "1d", 0.5, 0.5, 0.5], ["Ru", "2h", 0.5, 0.5, 0.2496]], "relaxed_in": "r²SCAN", "before_relaxation": {"source": "a calculated one from the Alexandria database", "space_group": "P4/mmm", "cell": {"a": 2.957, "c": 12.073}, "sites": [["V", "2g", 0, 0, 0.1134], ["V", "2g", 0, 0, 0.372], ["Mn", "1c", 0.5, 0.5, 0], ["Ru", "1d", 0.5, 0.5, 0.5], ["Ru", "2h", 0.5, 0.5, 0.2436]]}}, "run_times": {"relaxation_and_ground_state": ["The learned potential PET-OMat, first guess at the structure, which DFT may not use (8 atoms): 8 s on 4 vCPUs (AMD EPYC).", "r²SCAN single point, 7 runs (spin-polarised): from 34 s (8 atoms, 98 k-points) to 6.6 min (8 atoms, 392 k-points, light settings) on 4 vCPUs (AMD EPYC), summing to 21 min.", "r²SCAN single point, 12 runs (16 atoms, spin-polarised, light settings): from 51 s to 3.5 min (both of those: 200 k-points) on 16 vCPUs (AMD EPYC), summing to 29 min.", "r²SCAN relaxation, 4 runs: from 12 s (8 atoms, 864 k-points, 5 steps) to 47 s (16 atoms, 210 k-points, spin-polarised, 6 steps) on 16 vCPUs (AMD EPYC), summing to 2.0 min.", "r²SCAN relaxation (8 atoms, 392 k-points, 7 steps): 27 s on 4 vCPUs (AMD EPYC).", "r²SCAN single point, 19 runs: from 9 s (8 atoms, 392 k-points, light settings) to 62 s (16 atoms, 196 k-points, spin-polarised, light settings) on 4 vCPUs (AMD EPYC), summing to 8.9 min.", "r²SCAN single point, 2 runs (16 atoms, spin-polarised): 17 s (196 k-points, light settings) and 29 s (432 k-points) on 16 vCPUs (AMD EPYC).", "r²SCAN single point with band energies (8 atoms, 864 k-points, bands at 207 k-points, spin-polarised): 19 s on 16 vCPUs (AMD EPYC).", "Together these used 11 vCPU-hours."]}}